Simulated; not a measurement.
{"formula": "LaCuO3", "space_group": "Ama2", "property": "relaxed structure and formation energy", "method": {"name": "r²SCAN", "program": "dft", "known_error": "On oxides and halides in our tests, it missed measured formation enthalpies by 0.07 eV per atom and volumes by 1% on average. Its competing phases and elements may have used any of our builds. Put on one zero, their energies agreed within 0.13 meV per atom in nine of ten, but about one magnetic run in fifty ended in another state."}, "notes": ["A learned potential took the relaxation's first steps, and DFT finished it. No distortion of lower symmetry was looked for, except any that an order of spins or orbitals brings, so the crystal may be unstable against one.", "The hull is built from a list of measured and predicted phases of these elements, in the same method. Most of those were relaxed by a learned potential and then loosely by DFT, which in a few left the potential's cell as it was.", "In our tests the cohesive energies of 22 transition metals missed by 0.4 eV per atom on average, and a compound carries its elements' errors in proportion.", "A label such as O1 counts that element's sites, in the structure's order.", "The formation energy is relative to double hcp La, fcc Cu and O₂ molecules.", "In our tests on oxides and fluorides of Cu or Ag that is beyond divalent, the gap in r²SCAN was typically 45 to 65% narrower than HSE06's, which may itself be too wide."], "structure": {"cell": {"a": 5.423, "b": 12.742, "c": 4.024}, "sites": [["La", "4b", 0.25, 0.1642, 0], ["Cu", "4b", 0.25, 0.4239, 0.1439], ["O", "4a", 0, 0, 0.8568], ["O", "8c", 0.0178, 0.3345, 0.9909]], "relaxed_in": "r²SCAN", "before_relaxation": {"source": "a calculated one from the Alexandria database", "space_group": "Ama2", "cell": {"a": 5.467, "b": 12.835, "c": 4.037}, "sites": [["La", "4b", 0.25, 0.165, 0], ["Cu", "4b", 0.25, 0.4239, 0.1467], ["O", "4a", 0, 0, 0.8645], ["O", "8c", 0.0159, 0.3334, 0.9926]]}}, "values": {"formation_energy_eV_per_atom": -2.243, "energy_above_hull_meV_per_atom": 23, "cohesive_energy_eV_per_atom": 5.51, "band_gap_eV": 1.25, "gap_is_direct": false, "least_direct_gap_eV": 1.38, "density_g_per_cm3": 5.98, "volume_Å3_per_atom": 13.91, "magnetic_order": "none", "dimensions_of_bonding": 3, "is_polar": true, "nearest_neighbours_Å": {"Cu–O": 1.81, "La–O": 2.45}, "neighbours": {"La": "8 O (2 at 2.45, 4 at 2.51 and 2 at 2.56 Å) [LaO₈ cube]", "Cu": "4 O (2 at 1.81 and 2 at 1.87 Å) [CuO₄ square]", "O1": "2 Cu at 1.87 Å (126° apart) and 2 La at 2.56 Å", "O2": "1 Cu at 1.81 Å and 3 La (1 at 2.45 and 2 at 2.51 Å)"}, "shortest_distances_of_other_pairs_Å": {"La–Cu": 3.27, "Cu–Cu": 3.33}, "lowest_mixture_of_other_formulas": [{"formula": "LaCu2O4", "space_group": "C2/c", "share_of_atoms": 0.7, "formation_energy_eV_per_atom": -1.852, "structure_is_from": "the Materials Project"}, {"formula": "La2O2(O2)", "space_group": "C2/m", "share_of_atoms": 0.3, "formation_energy_eV_per_atom": -3.141, "structure_is_by_analogy": true}], "energy_above_that_mixture_meV_per_atom": -4}, "measured": ["Measured on LaCuO3 (P4/mmm): volume 11.59 Å³/atom (diffraction)."], "notes_on_the_results": {"notes": ["Through its 8 O, La shares edges with 6 La and 4 Cu, and corners with 2 La and 2 Cu. Through its 4 O, Cu shares edges with 4 La, and corners with 2 La and 2 Cu (Cu–O–Cu 126°).", "The crystal lies 23 meV per atom above another structure of this formula, a measured one (COD 1551940) in space group R-3c. That structure has a formation energy of −2.266 eV per atom and 11.5 Å³ per atom, and is listed with 10 atoms in its primitive cell. On its own mesh of k-points, that structure's gap is 0.5 eV in r²SCAN (a full calculation may find another magnetic order, and a gap that differs by about 1 eV).", "No lower state came from starting with parallel or opposed spins.", "The band gap is indirect, from a point near k = (0.1, 1, 0) to a point near k = (0.36, 0, 0). The least direct gap lies at a point near k = (0.4, 0, 0). Here k is in the reciprocal axes of the conventional cell."]}, "run_times": {"relaxation_and_ground_state": ["The learned potential PET-MAD, first guess at the structure, which DFT may not use (10 atoms): 17 s on 4 vCPUs (Intel Xeon).", "r²SCAN single point, 4 runs (10 atoms): from 9 s (48 k-points, light settings) to 21 s (270 k-points) on 4 vCPUs (AMD EPYC), summing to 59 s.", "r²SCAN relaxation (10 atoms, 72 k-points, 5 steps): 17 s on 4 vCPUs (AMD EPYC).", "r²SCAN single point with band energies, 2 runs (10 atoms, 72 k-points): 8 s (bands at 20 k-points) and 16 s (bands at 98 k-points) on 4 vCPUs (AMD EPYC).", "Together these used 7.8 vCPU-minutes."]}}